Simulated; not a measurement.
{"formula": "Mn3Si", "space_group": "Fm-3m", "property": "relaxed structure and ground state", "method": {"name": "LDA", "program": "dft", "in_general": "The crystal is relaxed with density functional theory in a plane-wave PAW code, using LDA, the local density approximation, with spin. DFT starts from a learned potential's guess (PET-MAD or PET-OMat) where that lies near the starting structure, and from the starting structure too where the guess goes far. A few collinear magnetic orders are tried wherever a moment survives, and the relaxation keeps the starting symmetry unless such an order lowers it. All this is at 0 K, for perfectly ordered crystals, without zero-point energy, spin–orbit coupling, a Hubbard U or long-range dispersion forces.", "caveats": ["Its PAW files were made for PBE, and in tests two programs' LDA formation energies typically differed by 0.01 eV per atom, and by 0.02 in oxides."]}, "values": {"volume_Å3_per_atom": 10.36, "density_g_per_cm3": 7.73, "formation_energy_eV_per_atom": -0.299, "band_gap_eV": 0.0, "magnetic_order": "antiferromagnetic", "net_spin_moment_μB_per_formula_unit": 0.0, "largest_atomic_spin_moment_μB": 1.68}, "structure": {"cell": {"a": 5.492}, "sites": [["Mn", "4a", 0, 0, 0], ["Mn", "8c", 0.25, 0.25, 0.25], ["Si", "4b", 0.5, 0.5, 0.5]], "relaxed_in": "LDA", "starting_structure": "a measured one from the Crystallography Open Database", "before_relaxation": {"space_group": "Fm-3m", "cell": {"a": 5.722}, "sites": [["Mn", "4a", 0, 0, 0], ["Mn", "8c", 0.25, 0.25, 0.25], ["Si", "4b", 0.5, 0.5, 0.5]]}}, "measured": ["Measured at an unlisted temperature: a = 5.722 Å (Acta Chemica Scandinavica, 1960; COD 9015794). The relaxed volume is 11.6% smaller."], "notes_on_the_results": {"notes": ["Relaxed Mn₃Si: space group Fm-3m, 4 atoms in the primitive cell, 10.36 Å³ per atom, 7.73 g/cm³", "Neighbours: Mn1 has 8 Mn at 2.38 Å and 6 Si at 2.75 Å. Mn2 has 10 Mn (4 at 2.38 and 6 at 2.75 Å) and 4 Si at 2.38 Å. Si has 14 Mn (8 at 2.38 and 6 at 2.75 Å). The shortest Si–Si distance is 3.88 Å.", "Formation energy: −0.299 eV per atom, from α-Mn (space group I-43m) and Si (space group Fd-3m).", "Magnetism: antiferromagnetic, with no net moment. Spins are opposed in half of the Mn1–Mn1 pairs at 3.88 Å and in all at 5.49 Å. The spins form alternating (111) layers, 3.2 Å apart. The moments within atomic spheres, whose radii are about 0.4 of each atom's shortest bond and so grow with it, are Mn1 ±1.68, Mn2 ±0.10 μB.", "This is the lowest state found from 14 collinear starts. On the structure relaxed from parallel spins, rougher runs with fewer k-points give the states these energies in meV per magnetic atom, by the share of Mn1–Mn1 pairs that are opposed: this order (half at 3.88 Å), −48; 2/3 at 3.88 Å, −29; parallel, 0; no moments, +148. With each relaxed and with the full k-points, this state lies 49 meV per magnetic atom below parallel spins. The atoms that count as magnetic here are 1/3 of the Mn.", "Band gap (LDA): none, so it is a metal. The density of states at the Fermi level, averaged over about 0.1 eV, is 1.28 per eV per atom."]}, "run_times": {"this_calculation": ["LDA single point, 5 runs (spin-polarised): from 3 s (4 atoms, 6×6×6 k-mesh) to 19 s (8 atoms, 432 k-points, light settings) on 4 vCPUs, summing to 36 s.", "LDA relaxation, 5 runs (4 atoms, spin-polarised): from 5 s (1,024 k-points, 5 steps) to 11 s (18×18×18 k-mesh, 4 steps) on 4 vCPUs (AMD EPYC), summing to 40 s.", "LDA relaxation (8 atoms, 2,916 k-points, spin-polarised, 4 steps): 8 s on 16 vCPUs (AMD EPYC).", "LDA single point, 12 runs (light settings): from 3 s (4 atoms, 9×9×9 k-mesh, spin-polarised) to 23 s (8 atoms, 432 k-points, spin-polarised) on 4 vCPUs, summing to 2.0 min.", "LDA single point (8 atoms, 2,916 k-points, spin-polarised): 5 s on 16 vCPUs (AMD EPYC).", "LDA single point with band energies (8 atoms, 2,916 k-points, bands at 300 k-points, spin-polarised): 14 s on 16 vCPUs (Intel Xeon).", "Together these used 20 vCPU-minutes."]}}